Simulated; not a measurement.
{"series": "RhF3* → RhF2* + F*, on the clean faces of conductors", "what_changes": "the face", "about": "These values are gathered from the members' own records, and the series may have further members that aren't given here. A pair of members is compared in the methods that have both. The methods disagree on it if two put it in opposite orders, each by more than any stated margin, and it's otherwise too close to tell if one is within that margin. Signs are counted likewise. A percentage is null where the mean size is within the margin. Agreement between methods doesn't show that they're right.", "quantities": [{"quantity": "the barrier, as the rise from the reactants to the highest of them, the top and the products, in eV", "methods_and_checks": ["Plane-wave PAW DFT. rev-vdW-DF2 made the structures and vibrations, from starts that learned potentials proposed, and r²SCAN+rVV10, optB88-vdW and RPBE are single points on those structures. optB88-vdW is close kin to rev-vdW-DF2, so their agreement shows little, and RPBE has no dispersion, so it binds large fragments too weakly. A star marks what is adsorbed. Each fragment is alone in its cell on a clean face, where a film that grows is crowded and rough. Energies are electronic, with no zero-point energy unless they say so. Against 15 barriers of small molecules on Ru, Rh, Ir and NiAl, derived from measurements (three are those of functionals that match molecular beams, one of them RPBE), the mean absolute error was 0.41 eV (46% of the mean size) in rev-vdW-DF2, 0.50 (55%) in r²SCAN+rVV10, 0.35 (39%) in optB88-vdW and 0.16 (18%) in RPBE. On average rev-vdW-DF2 put the 7 from the gas 0.56 eV (77%) too low, the 5 splittings on the surface 0.29 eV (31%) too low and the 3 recombinations 0.28 eV (22%) too high. In rev-vdW-DF2, 29 differences between them of over 0.2 eV (0.87 on average) were 58% off, and 86% had the right sign. So rev-vdW-DF2 missed our pass mark (0.2 eV and 25%, with differences under 50% off and 85% right in sign). RPBE met it. Trends between faces are barely tested. No measured case had a halogen, a precursor or a large ligand, or was on Mo or a silicide. In all 26 whole reactions that were checked against tabulated enthalpies (of metal halides, carbonyls and RuO₄), all four methods put the way from the gaseous precursor to the film too far uphill, by a mean 1.6 to 1.9 eV a molecule (47% to 57% of the mean size). Their spread doesn't show this error, and how it's shared among the steps is unknown."], "members": [{"member": "MnP-type RhSi(011)", "note": "Further bonds part past its top.", "rev-vdW-DF2": 0.05, "r²SCAN+rVV10": 0.1, "optB88-vdW": 0.04, "RPBE": 0.01}, {"member": "Rh(111)", "note": "The saddle's mode hardly changes the reacting Rh–F distance, so it's mainly another motion, such as a turn, a slide or an approach to the slab.", "rev-vdW-DF2": 0.5, "r²SCAN+rVV10": 0.47, "optB88-vdW": 0.46, "RPBE": 0.57}, {"member": "RhAl(110)", "r²SCAN+rVV10": 0.3, "optB88-vdW": 0.45, "RPBE": 0.59}]}, {"quantity": "the reaction's energy, in eV", "methods_and_checks": ["Plane-wave PAW DFT. rev-vdW-DF2 made the structures and vibrations, from starts that learned potentials proposed, and r²SCAN+rVV10, optB88-vdW and RPBE are single points on those structures. optB88-vdW is close kin to rev-vdW-DF2, so their agreement shows little, and RPBE has no dispersion, so it binds large fragments too weakly. A star marks what is adsorbed. Each fragment is alone in its cell on a clean face, where a film that grows is crowded and rough. Energies are electronic, with no zero-point energy unless they say so. Against 9 binding energies of H, O and small molecules on Ru, Rh and Ir, derived from measurements, the mean absolute error was 0.33 eV (29% of the mean size) in rev-vdW-DF2, 0.49 (43%) in r²SCAN+rVV10, 0.33 (29%) in optB88-vdW and 0.29 (25%) in RPBE. In rev-vdW-DF2, all of them were too strong. RPBE's error is mostly that of NH₃ and two alkanes, which it binds too weakly or not at all. In rev-vdW-DF2, 7 differences between them of over 0.2 eV (0.61 on average) were 25% off, and 100% had the right sign. So rev-vdW-DF2 missed our pass mark (0.2 eV and 25%, with differences under 50% off and 85% right in sign). Trends between faces are barely tested. No measured case had a halogen, a precursor or a large ligand, or was on Mo or a compound. In all 26 whole reactions that were checked against tabulated enthalpies (of metal halides, carbonyls and RuO₄), all four methods put the way from the gaseous precursor to the film too far uphill, by a mean 1.6 to 1.9 eV a molecule (47% to 57% of the mean size). Their spread doesn't show this error, and how it's shared among the steps is unknown."], "members": [{"member": "Rh(111)", "rev-vdW-DF2": -0.05, "r²SCAN+rVV10": -0.18, "optB88-vdW": -0.08, "RPBE": 0.1}, {"member": "RhAl(110)", "rev-vdW-DF2": -0.9, "r²SCAN+rVV10": -0.85, "optB88-vdW": -0.99, "RPBE": -0.88}], "agreement": {"margin": 0.05, "all methods but RPBE": {"on_each_member's_sign": {"agree": 1, "disagree": 0, "too_close_to_tell": 1}, "on_each_pair's_order": {"agree": 1, "disagree": 0}}, "all methods": {"on_each_member's_sign": {"agree": 1, "disagree": 1}, "on_each_pair's_order": {"agree": 1, "disagree": 0}}, "r²SCAN+rVV10 against rev-vdW-DF2": {"on_each_member's_sign": {"agree": 1, "disagree": 0, "too_close_to_tell": 1}, "on_each_pair's_order": {"agree": 1, "disagree": 0}, "mean_difference": -0.04, "mean_absolute_difference_as_percent_of_the_mean_size": 18.9, "mean_absolute_difference_in_changes_between_members_as_percent_of_their_mean_size": 21.2}, "optB88-vdW against rev-vdW-DF2": {"on_each_member's_sign": {"agree": 1, "disagree": 0, "too_close_to_tell": 1}, "on_each_pair's_order": {"agree": 1, "disagree": 0}, "mean_difference": -0.06, "mean_absolute_difference_as_percent_of_the_mean_size": 12.6, "mean_absolute_difference_in_changes_between_members_as_percent_of_their_mean_size": 7.1}, "RPBE against rev-vdW-DF2": {"on_each_member's_sign": {"agree": 1, "disagree": 0, "too_close_to_tell": 1}, "on_each_pair's_order": {"agree": 1, "disagree": 0}, "mean_difference": 0.085, "mean_absolute_difference_as_percent_of_the_mean_size": 17.9, "mean_absolute_difference_in_changes_between_members_as_percent_of_their_mean_size": 15.3}}}]}